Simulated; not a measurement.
{"formula": "BaScCo4P4", "space_group": "P4/mmm", "property": "surface energy and work function", "of": {"face": "(0 0 1)", "termination": "half a plane of Ba, with P at 1.98 Å beneath it as cut"}, "method": {"name": "r²SCAN on a slab", "program": "dft", "known_error": "In our r²SCAN tests on four faces of Fe and Ni, work functions were 0.25 to 1.0 eV too low, and Fe's mean surface energy matched measurement; other magnets' are untested."}, "notes": ["The slab was started in the crystal's magnetic order, and no other was tried at the face.", "The surface stress is rough: in our test on one face of a metal, it went from 0.8 to 1.9 N/m with the mesh and the thickness.", "The moments are sizes, for each element's outermost atoms, however deep those lie. Each is within a sphere whose radius is about 0.4 of its atom's shortest bond, so a change in that bond at the face changes the value by that alone.", "The cut leaves half of one plane on each side, and a face that ends in a whole plane can have very different values.", "The cut breaks 28.3 Ba–P (3.31 Å) bonds per nm², for the two new faces together.", "The slab is bare and stoichiometric. A learned potential (PET-OMat) chose its cut and starting positions, from which r²SCAN relaxed it. A reconstruction may have been missed, and no other thickness was tried.", "The remaining notes are on the crystal's structure and ground state.", "r²SCAN puts the magnetic metals Cr, Fe and Co too low in energy beside many of their compounds, so one that has been made can seem unstable, most of all where that element is among its competing phases.", "r²SCAN can give a metal moments that are too large, or that the real one lacks, and can choose the wrong order."], "caution": "Some of these results are doubtful; see the notes after them.", "values": {"surface_energy_J_per_m2": 0.81, "work_function_eV": 1.8, "tensile_surface_stress_averaged_over_directions_N_per_m": 1.5, "outer_atoms_move_out_from_slab_middle_A": {"Ba": -0.29}, "moment_within_spheres_of_topmost_atoms_μB": {"Co": 0.65}, "their_moment_within_spheres_in_the_crystal_μB": {"Co": 0.65}}, "structure": {"cell": {"a": 3.761, "c": 10.761}, "sites": [["Ba", "1a", 0, 0, 0], ["Sc", "1d", 0.5, 0.5, 0.5], ["Co", "4i", 0, 0.5, 0.2914], ["P", "2g", 0, 0, 0.3935], ["P", "2h", 0.5, 0.5, 0.1835]], "relaxed_in": "r²SCAN", "starting_structure": "a calculated one, made by putting other elements into a structure from the Materials Project or the Crystallography Open Database and relaxing it with the learned potential PET-OMat", "slab": {"atoms": 20, "thickness_A": 10.8, "surface_cell": {"a": 5.32, "b": 5.32, "gamma": 90.0}}}, "ground_state": {"method": "r²SCAN", "program": "dft", "energy_above_hull_meV_per_atom": 22, "magnetic_order": "ferromagnetic", "kind_of_order_is_decided_in_this_method": false}, "notes_on_the_results": {"notes": ["Those differ slightly, which adds to the error of any difference between the runs, and can by itself fail a check.", "The remaining notes are on the crystal's structure and ground state.", "The magnetic order is undecided, since the lowest states are too close to rank with confidence."]}, "run_times": {"this_property": ["The learned potential PET-OMat, first guess at the structure, which DFT may not use (10 atoms): 9 s on 4 vCPUs (Intel Xeon).", "The learned potential PET-OMat, screening and relaxations of candidate slabs, 3 runs (at most 96 atoms): from 25 s (1 face) to 2.3 min (13 faces) on 16 vCPUs (Intel Xeon), summing to 3.5 min.", "r²SCAN relaxation in a fixed cell, 2 runs (spin-polarised, cell with vacuum): 15 s (20 atoms, 49 k-points, 4 steps) and 85 s (30 atoms, 40 k-points, 6 steps) on 16 vCPUs (AMD EPYC).", "r²SCAN single point (20 atoms, 121 k-points, spin-polarised, cell with vacuum): 74 s on 16 vCPUs (AMD EPYC).", "r²SCAN single point, 5 runs (spin-polarised): from 29 s (10 atoms, 1,620 k-points) to 2.2 min (30 atoms, 90 k-points, cell with vacuum) on 16 vCPUs, summing to 5.6 min.", "r²SCAN relaxation in a fixed cell (30 atoms, 40 k-points, spin-polarised, cell with vacuum, 5 steps): 20 min on 16 vCPUs (Intel Xeon).", "Together these used 8.4 vCPU-hours.", "These runs were for 3 cuts of its faces together."]}}